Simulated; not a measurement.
{"formula": "Ti2Ta3Nb", "space_group": "P2_1/m", "property": "Bader charges", "method": {"name": "r²SCAN, with Bader's analysis of the density", "program": "our DFT code", "known_error": "In our tests on over 100 crystals, our DFT code's and VASP's mean charges of an element differed by 0.01 e in the median, and by about 0.3 e at most, in perchlorates, where our DFT code's match a calculation with all the electrons."}, "notes": ["Sites are numbered by element in the order of the structure's list, and are given only where an element's atoms differ by 0.05 e or more.", "A Bader charge is not an oxidation state: in a salt it's usually smaller, and in an alloy it also counts how the atoms share the space.", "Our own script averages the atoms' charges, and gives any maximum of the density on a bond between two like atoms of a non-metal or metalloid to those atoms.", "Electrons between the atoms, as in an electride, count as an atom's unless the density has a maximum there.", "The values leave out spin–orbit coupling.", "The remaining notes are on the crystal's structure and ground state.", "r²SCAN can give a metal moments that are too large, or that the real one lacks, and can choose the wrong order."], "structure": {"cell": {"a": 6.588, "b": 4.649, "c": 7.193, "beta": 103.86}, "sites": [["Ti", "2e", 0.0418, 0.25, 0.1634], ["Ti", "2e", 0.3784, 0.25, 0.5048], ["Ta", "2e", 0.208, 0.25, 0.8277], ["Ta", "2e", 0.5402, 0.25, 0.167], ["Ta", "2e", 0.8733, 0.25, 0.4962], ["Nb", "2e", 0.7092, 0.25, 0.8373]], "relaxed_in": "r²SCAN", "starting_structure": "a calculated one from the Alexandria database"}, "values": {"mean_charges_e": {"Ti": 0.9, "Ta": -0.5, "Nb": -0.3}, "charges_of_unlike_sites_e": {"Ta1": -0.45, "Ta2": -0.44, "Ta3": -0.59}, "mean_basin_volumes_Å3": {"Ti": 12.2, "Ta": 20.9, "Nb": 19.8}}, "ground_state": {"method": "r²SCAN", "program": "our DFT code", "energy_above_hull_meV_per_atom": 62, "magnetic_order": "antiferromagnetic"}, "run_times": {"this_property": ["Our DFT code, r²SCAN single point with Bader charges (24 atoms, 216 k-points, spin-polarised): 2.4 min on 16 vCPUs (AMD EPYC)."]}}